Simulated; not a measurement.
{"formula": "GaAs", "space_group": "F-43m", "property": "point defect", "of": {"defect": "C on As's site"}, "method": {"name": "r²SCAN supercell at one k-point, searched from several starting structures in PBEsol, corrected for its size, and set against HSE06's band edges, with the energies of the states that are stable or nearly so from a larger supercell of 128 atoms", "program": "VASP 6.6.1, with our DFT code for the band edges and the permittivity, and pydefect 0.10.1 for the correction", "known_error": "Twenty-four acceptors' levels were 0.26 eV from measured ones on average, and mostly too deep; formation energies were 0.5 eV off for Schottky and Frenkel pairs, nearly all in halides, and a like calculation of neutral oxygen vacancies was 0.8 eV off; those tests had no larger supercell, with which 21 acceptors' error fell from 0.22 to 0.16 eV."}, "notes": ["Charges from +1 to −1 were calculated, in a supercell of 54 atoms whose images lie 12.0 Å apart. There, at one mean-value k-point, away from Γ, VASP relaxed six defect structures with PBEsol, and then, with r²SCAN, the best at each charge that the defect held. A relaxation stops, often at its first step in the second functional, once it is predicted to gain under 4 meV more in the first or 8 meV in the second, and that gain is counted. One that runs out of steps may have up to 50 meV left. The size correction (after Kumagai and Oba) uses a static permittivity of 13.6.", "Only the nearest neighbours are listed, so longer bonds may be left out."], "values": {"host_band_gap_eV": 1.35, "stable_charges": [0, -1], "transition_levels": [{"charges": "0/-1", "above_valence_band_eV": 0.03, "below_conduction_band_eV": 1.32, "kind": "shallow acceptor"}], "formation_energy_with_fermi_level_at_valence_band_top_eV": {"0": 2.13, "-1": 2.16}, "formation_energy_with_fermi_level_in_mid_gap_eV": 1.49, "growth_for_these_energies": {"favours_the_defect": "most", "chemical_potentials_from_elements_at_0_K_eV": {"C": 0.0, "As": -0.91}, "in_equilibrium_with": ["elemental C", "elemental Ga"]}}, "measured": ["Measured on GaAs (zincblende, F-43m): defect level above the valence band 0.026 eV (for C, acceptor).", "Measured on GaAs (F-43m): defect level above the valence band 0.027 eV (for C, acceptor).", "Measured on GaAs (cubic, F-43m): defect level above the valence band 26 meV (for C, 298 K, acceptor).", "Measured on GaAs (F-43m): defect level above the valence band 0.03 eV (for C, simple acceptor).", "Measured on GaAs (F-43m): defect level above the valence band 26.9 meV (for C, shallow acceptor ground state, low temperature, photoconductivity)."], "structure": {"cell": {"a": 5.666}, "sites": [["Ga", "4a", 0, 0, 0], ["As", "4c", 0.25, 0.25, 0.25]], "relaxed_in": "r²SCAN", "starting_structure": "a measured one from the Crystallography Open Database"}, "ground_state": {"method": "r²SCAN", "program": "our DFT code", "energy_above_hull_meV_per_atom": 0, "magnetic_order": "none"}, "notes_on_the_results": {"notes": ["Aligned by the mean electrostatic potential, HSE06's valence-band top lies 0.16 eV below r²SCAN's, and its conduction-band bottom 0.25 eV above r²SCAN's, whose gap is 0.94 eV with the supercell's settings. Unless it is said below, a deep level stays put while those edges move, so its depth changes by that edge's shift.", "With r²SCAN, VASP also relaxed the states that are stable or nearly so in a larger supercell, of 128 atoms whose images lie 16.0 Å apart, and corrected them likewise. That changed their energies by −0.12 eV at −1. The results include those changes, while the structures and any other state's energy are the first cell's. Counting from the valence-band top, the first cell alone gave (0/−1) shallow, about 0.031 eV from the valence-band top by a hydrogen-like model. A still larger cell might move the formation energy by up to as much again, either way.", "The level (0/−1) is shallow: no deeper state of its hole was found by a search that began in PBEsol, and a hydrogen-like model with a calculated band mass of 0.41 free-electron masses binds it by roughly 0.031 eV.", "At a charge of −1, it has 4 Ga at 2.07 Å, where As had 4 Ga at 2.45 Å.", "The remaining notes are on the crystal's structure and ground state.", "At its size, the gap in r²SCAN is typically 20 to 40% too narrow, by our tests, and can be under half the real one."]}, "run_times": {"this_property": ["Our DFT code, r²SCAN single point (2 atoms, 6×6×6 k-mesh): 3 s on 4 vCPUs (AMD EPYC).", "Our DFT code, HSE06 single point with band energies (2 atoms, 7×7×7 k-mesh, bands at 1 k-point): 8 s on 16 vCPUs (AMD EPYC).", "Our DFT code, r²SCAN single point with band energies (2 atoms, 7×7×7 k-mesh, bands at 4 k-points): 4 s on 4 vCPUs (AMD EPYC).", "Our DFT code, r²SCAN DFPT Γ-point phonons, permittivity and Born charges with their ground state (2 atoms, 8×8×8 k-mesh, 8×8×8 k-mesh for the density and further k-points of its own for the field's response): 16 s on 4 vCPUs (Intel Xeon).", "pydefect, finite-size charge corrections, 6 runs: 2 s each on 4 vCPUs (AMD EPYC), summing to 12 s.", "Its runs, timed or not, include those on the perfect crystal, and any on an element, but not those behind its hull of competing phases."]}}